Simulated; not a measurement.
{"formula": "YBiO4", "space_group": "C2/c", "property": "lattice thermal conductivity", "of": {"temperature_K": 300}, "method": {"name": "the phonons' Boltzmann equation with three-phonon, four-phonon and isotope scattering, and wave-like tunnelling between branches, on forces from r²SCAN", "program": "The DFT code, phono3py 4.13 and FourPhonon 1.3, with our own scripts for the force constants", "known_error": "In our test of r²SCAN near 300 K on 44 crystals that are bonded in three dimensions, it lay typically 13% above single crystals' measured values and 50% above polycrystals', and one in ten was off by a factor of 2."}, "notes": ["The crystal is taken as perfectly ordered, and any mixing of its elements on one kind of site, as in a solid solution, would usually lower the conductivity, and greatly if their masses differ widely.", "The conductivity is a mean over directions, for the perfect lattice as it is at 0 K, whether or not that survives to this temperature.", "The force constants were fitted to the forces in 118 randomly displaced supercells, with Born charges found by perturbation theory with r²SCAN.", "The strongest bonds set the cubic forces' share, which says little of a loosely held atom.", "The carriers' medians are weighted by the heat that each mode carries, and that of the free path needn't be the product of the other two. These medians follow whichever modes still carry the heat, so more scattering can raise them.", "Branches are counted from the lowest at each wavevector.", "The phonons' mesh has 770 wavevectors, and a listed mode's share of the heat is that of all its equivalent wavevectors together. The modes nearest Γ also stand for the longer waves that the mesh misses, so their shares, and those of the lowest frequencies, depend on the mesh.", "Tunnelling between branches is in the conductivity, and is left out of the shares of the heat and of the medians.", "The grains' walls are taken to scatter every phonon. The values by axis within one grain have the bulk crystal's tunnelling.", "Wavevectors q are in the reciprocal axes of the conventional cell.", "The vibrations are calculated without spin–orbit coupling, which can shift them with such heavy atoms.", "The remaining notes are on the crystal's structure and ground state.", "The gap in r²SCAN is typically 20 to 30% too narrow, by our tests."], "values": {"conductivity_W_per_m_K": 4.1, "conductivity_by_axis_W_per_m_K": {"a": 4.9, "b": 3.2, "c": 4.5}, "principal_conductivities_W_per_m_K": [3.2, 4.1, 4.9], "isotopically_pure_conductivity_W_per_m_K": 4.1, "conductivity_in_100_nm_grains_W_per_m_K": 3.0, "conductivity_by_axis_within_one_100_nm_grain_W_per_m_K": {"a": 3.5, "b": 2.3, "c": 3.4}, "frequency_below_which_heat_is_carried_in_100_nm_grains_cm-1": {"50%": 77, "90%": 317}, "percent_of_heat_by_the_lowest_three_branches_in_100_nm_grains": 60, "lattice_thermal_diffusivity_mm2_per_s": 1.6, "isochoric_heat_capacity_MJ_per_m3_K": 2.5, "heat_carriers": {"median_free_path_nm": 21, "median_speed_km_per_s": 2.6, "median_lifetime_ps": 7.7, "percent_of_heat_capacity_that_carries_half_the_heat": 0.88}, "frequency_below_which_heat_is_carried_cm-1": {"50%": 58, "90%": 251}, "percent_of_heat_by_frequency_cm-1": {"0 to 50": 41, "50 to 100": 30, "100 to 150": 10, "150 to 200": 6, "200 to 250": 3, "250 to 300": 2, "300 to 350": 2, "350 to 400": 2, "over 400": 4}, "percent_of_heat_by_branch": {"1": 16, "2": 29, "3": 25, "4": 2, "5": 3, "6": 3, "7 to 36": 21}, "modes_that_carry_the_most_heat": [{"branch": 2, "at": "q = (1/7, 0, −1/11)", "equivalent_wavevectors": 2, "frequency_cm-1": 24, "speed_km_per_s": 3.5, "lifetime_ps": 100, "percent_of_heat": 4.1}, {"branch": 3, "at": "q = (0, 1/5, 0)", "equivalent_wavevectors": 2, "frequency_cm-1": 31, "speed_km_per_s": 5.0, "lifetime_ps": 50, "percent_of_heat": 3.6}, {"branch": 3, "at": "q = (1/7, 0, 0)", "equivalent_wavevectors": 2, "frequency_cm-1": 51, "speed_km_per_s": 5.6, "lifetime_ps": 24, "percent_of_heat": 2.8}, {"branch": 2, "at": "q = (1/7, 1/5, −1/11)", "equivalent_wavevectors": 4, "frequency_cm-1": 29, "speed_km_per_s": 3.1, "lifetime_ps": 47, "percent_of_heat": 2.5}, {"branch": 3, "at": "q = (0, 0, 1/11)", "equivalent_wavevectors": 2, "frequency_cm-1": 40, "speed_km_per_s": 5.2, "lifetime_ps": 24, "percent_of_heat": 2.5}, {"branch": 1, "at": "q = (1/7, 1/5, −1/11)", "equivalent_wavevectors": 4, "frequency_cm-1": 28, "speed_km_per_s": 3.2, "lifetime_ps": 38, "percent_of_heat": 2.1}, {"branch": 2, "at": "q = (1/7, 1/5, 0)", "equivalent_wavevectors": 4, "frequency_cm-1": 33, "speed_km_per_s": 3.2, "lifetime_ps": 35, "percent_of_heat": 2.0}, {"branch": 3, "at": "q = (1/7, 1/5, 0)", "equivalent_wavevectors": 4, "frequency_cm-1": 56, "speed_km_per_s": 5.0, "lifetime_ps": 13, "percent_of_heat": 1.9}], "heat_capacity_weighted_anharmonic_linewidth_percent_of_frequency": 2.7, "cubic_forces_at_classical_thermal_displacements_percent_of_harmonic": 15, "four_phonon_percent_of_heat_carrying_phonons_scattering": 6, "tunnelling_percent_of_conductivity": 9}, "structure": {"cell": {"a": 7.217, "b": 11.112, "c": 5.237, "beta": 131.08}, "sites": [["Y", "4e", 0, 0.1353, 0.25], ["Bi", "4e", 0, 0.6034, 0.25], ["O", "8f", 0.1755, 0.2822, 0.6691], ["O", "8f", 0.2466, 0.4721, 0.2342]], "relaxed_in": "r²SCAN", "starting_structure": "a calculated one from the Open Quantum Materials Database"}, "ground_state": {"method": "r²SCAN", "program": "dft", "energy_above_hull_meV_per_atom": 0, "magnetic_order": "none"}, "notes_on_the_results": {"notes": ["The direction of the lowest principal value lies along b.", "The conductivity would be 6% higher without four-phonon scattering, and 1% lower in the relaxation-time approximation.", "Our own correction for the longest sound waves, which phono3py's mesh samples poorly, gives 13% of the conductivity.", "Tunnelling isn't calculated again for the mean values without four-phonon scattering, with one isotope of each element and in grains, but is held at 0.37 W/(m K).", "By the fitted force constants, the lowest optical mode at Γ is 98 cm⁻¹, moving the atoms mostly along b, with 70% of its kinetic energy on Bi, 16% on Y and 13% on O; and the lowest mode of the waves that double the cell, at q = (1/2, 1/2, 1/2), is 55 cm⁻¹, with 76% of its kinetic energy on Bi and 15% on O.", "A separate calculation of its harmonic spectrum, by frozen waves, found no imaginary mode at its own wavevectors."]}, "run_times": {"this_property": ["Drawing of randomly displaced supercells: 2 s on 4 vCPUs (Intel Xeon).", "r²SCAN single point, 98 runs: from 8 s (36 atoms, 18 k-points) to 30 s (60 atoms, 24 k-points) on 16 vCPUs (AMD EPYC), summing to 21 min.", "r²SCAN single point, 24 runs: from 13 s (36 atoms, 12 k-points) to 28 s (48 atoms, 2×2×2 k-mesh) on 4 vCPUs (AMD EPYC), summing to 8.6 min.", "r²SCAN DFPT permittivity and Born charges with their ground state (12 atoms, 144 k-points, further k-points of its own for the field's response): 44 s on 16 vCPUs (AMD EPYC).", "phono3py and FourPhonon, phonon Boltzmann transport with three-phonon scattering and randomly sampled four-phonon processes, after a fit of force constants to given forces (12 atoms, 770 three-phonon q-points): 8.6 min on 16 vCPUs (AMD EPYC).", "Together these used 8.8 vCPU-hours."]}}